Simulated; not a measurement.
{"formula": "La5RhSb2", "space_group": "Pnma", "property": "Mössbauer parameters", "of": {"nucleus": "121Sb"}, "method": {"name": "r²SCAN+rVV10", "program": "dft", "known_error": "These runs use the DFT code's usual PAW data, as the ground state did."}, "notes": ["The parameters are for atoms at rest. Velocities are for the γ ray of 37.13 keV. The coupling is eQVzz, for the ground level's tabulated quadrupole moment Q of −543 mb (Stone, IAEA, INDC(NDS)-0833, 2021).", "The hyperfine field rests on the calculated magnetic order, leaves out its orbital and dipolar parts, and isn't given as a value. At Sb in Pd₂MnSb it was 15% too large (Phys. Rev. C 13, OSTI 7362589).", "Spin–orbit coupling is left out, which can move the gradients at and beside Sb. In our tests it moved some heavy elements' by next to nothing, and Bi's in Bi₂Se₃ by over half.", "The gradients are those of the magnetic state, whose order, uneven filling of the orbitals or slight distortion can give a site a gradient or an asymmetry that the structure's symmetry forbids."], "caution": "The crystal's structure or ground state is in some doubt; see the notes after the results.", "values": {"sites": {"Sb": {"isomer_shift_mm_per_s": 1.44, "quadrupole_coupling_mm_per_s": 2.54, "Vzz_1e21_V_per_m2": -5.8, "asymmetry": 0.24, "Vzz_axis": "at 45° to its shortest bond (to La)", "contact_hyperfine_field_T": null}}}, "structure": {"cell": {"a": 12.843, "b": 9.219, "c": 8.346}, "sites": [["La", "4c", 0.003, 0.25, 0.0435], ["La", "4c", 0.1991, 0.25, 0.6261], ["La", "4c", 0.2955, 0.25, 0.1499], ["La", "8d", 0.0641, 0.538, 0.3127], ["Rh", "4c", 0.0136, 0.25, 0.4273], ["Sb", "8d", 0.1734, 0.0064, 0.9231]], "relaxed_in": "r²SCAN+rVV10", "starting_structure": "a calculated one from the Alexandria database"}, "ground_state": {"method": "r²SCAN+rVV10", "program": "dft", "energy_above_hull_meV_per_atom": 0, "magnetic_order": "ferromagnetic", "kind_of_order_is_decided_in_this_method": false}, "notes_on_the_results": {"notes": ["At Sb the calculation gives a contact hyperfine field of −1.0 T, counted as positive along the crystal's net spin moment.", "The isomer shift is against InSb, from the density at the nucleus by a straight line that is fitted to the measured shifts of 16 sites. How well it ranks similar crystals hasn't been tested.", "The remaining notes are on the crystal's structure and ground state.", "The magnetic order is undecided, since a rougher run with opposed spins, which are slight within the atomic spheres, ended near or below parallel spins and wasn't followed up. DFT often gives a metal weak moments that the real one lacks, so this one's may not be real."]}, "run_times": {"this_property": ["r²SCAN+rVV10 single point with electric field gradients (32 atoms, 96 k-points, spin-polarised): 14 min on 16 vCPUs (Intel Xeon).", "r²SCAN+rVV10 single point with electric field gradients on a coarser k-mesh as a check (32 atoms, 72 k-points, spin-polarised): 19 min on 16 vCPUs (Intel Xeon).", "Together these used 8.7 vCPU-hours."]}}